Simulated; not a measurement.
{"formula": "PdTe2", "space_group": "Pnma", "property": "electric field gradients and quadrupole couplings", "method": {"name": "r²SCAN+rVV10", "program": "our DFT code", "known_error": "In our tests on 74 crystals, 83 quadrupole couplings of various elements lay typically 10% from the measured ones, and within 25% four times in five, though small ones can be far off."}, "notes": ["The gradients are for atoms at rest. Vzz is the tensor's principal value of largest size. A coupling is the size of eQVzz/h, for the isotope's tabulated quadrupole moment Q (Stone, IAEA, INDC(NDS)-0833, 2021). A site's number counts its element's sites in the structure's order.", "Spin–orbit coupling is left out, which can move the gradients at and beside Te. In our tests it moved some heavy elements' by next to nothing, and Bi's in Bi₂Se₃ by over half.", "The gradient at Pd is what is left of large parts that cancel. In our repeats of gradients over 0.3 × 10²¹ V/m² that passed our other checks, our DFT code's and VASP's sizes differed by over a quarter at 3 of 36 sites of Pd and 12 of 55 of Pt."], "caution": "Some of these results are doubtful; see the notes after them.", "values": {"sites": {"Pd": {"Vzz_1e21_V_per_m2": 1.04, "asymmetry": 0.81, "Vzz_axis": "at 82° to its shortest bond (to Te)", "isotope": "105Pd", "quadrupole_coupling_size_MHz": 16.6, "highest_NQR_line_MHz": 4.53}, "Te1": {"Vzz_1e21_V_per_m2": 15.0, "asymmetry": 0.68}, "Te2": {"Vzz_1e21_V_per_m2": 30.9, "asymmetry": 0.19}}}, "structure": {"cell": {"a": 14.05, "b": 4.065, "c": 5.226}, "sites": [["Pd", "4c", 0.1285, 0.25, 0.0092], ["Te", "4c", 0.3072, 0.25, 0.7951], ["Te", "4c", 0.4511, 0.25, 0.2403]], "relaxed_in": "r²SCAN+rVV10", "starting_structure": "a calculated one from the Alexandria database"}, "ground_state": {"method": "r²SCAN+rVV10", "program": "our DFT code", "energy_above_hull_meV_per_atom": 21, "magnetic_order": "none"}, "notes_on_the_results": {"notes": ["At Pd, a coarser mesh of k-points changes the gradient by 16%.", "By Löwdin's projections, Pd's d orbitals hold 9.22 electrons, and dxy + dx²−y² − (dxz + dyz)/2 − dz² is −0.09, with z along the axis of Vzz. These counts move charge from anions to cations, so they compare only between sites with like neighbours, and to about 0.03 electron. A positive imbalance makes Vzz more positive, but uneven p orbitals, which aren't counted, often outweigh it.", "At Te1 and Te2, a coarser mesh of k-points may change the gradient by up to a quarter, or by 0.04 × 10²¹ V/m² where it is small.", "Where the asymmetry is near 1, Vzz's sign and axis say little.", "The remaining notes are on the crystal's structure and ground state.", "The crystal lies 21 meV per atom above another structure of this formula, a measured one (COD 2004955) in space group P-3m1."]}, "run_times": {"this_property": ["Our DFT code, r²SCAN+rVV10 single point with electric field gradients, 2 runs (12 atoms): 15 s (288 k-points) and 21 s (648 k-points) on 16 vCPUs (AMD EPYC).", "Our DFT code, r²SCAN+rVV10 single point (12 atoms, 288 k-points): 20 s on 16 vCPUs (AMD EPYC).", "Together these used 15 vCPU-minutes."]}}